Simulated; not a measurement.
{"formula": "Cr3MnB4", "space_group": "Pmm2", "property": "orbital make-up of the electronic states", "method": {"name": "r²SCAN, with Löwdin's projections of the states", "program": "our DFT code", "known_error": "In our tests on 61 crystals, our DFT code and VASP agreed within 0.05 eV on a centre and 1 point on a share nine times in ten, but another choice of orbitals often changes a share by 10 to 60% of itself, and typically moves a centre by 0.1 eV, or by 0.3 for an early metal's d and 0.7 for a metal's p."}, "notes": ["Our DFT code projects the states on free atoms' orbitals, made orthogonal by Löwdin's method, and our own script averages over energy, so counts and shares are approximate.", "A shell's centre is the mean energy of the middle 80% of its filled states, over all its element's atoms, and its marks are the means around their 10% and 90% points. Its count includes its share of the bonds, so a formally empty shell has one too.", "Energies are from the Fermi level, and states are counted down to −12 eV, or −17 for Cr 3d and B 2p. A shell may have gaps between its marks, so its centre is a mean and needn't be a level. Weight in a distant band can pull a mark far out, and the centre too.", "Densities of states are of both spins, and are converged to about 5%, except beside narrow peaks and in dips. Those at the Fermi level are averaged over about 0.1 eV, so beside a steep edge they take in its tail.", "The rest of the states lies in shells that aren't named, such as most elements' outer s, or in no orbital, as between the atoms. Most metals' empty p shells aren't projected on, so their neighbours' counts and shares take in part of that weight.", "The remaining notes are on the crystal's structure and ground state.", "r²SCAN puts the magnetic metals Cr, Fe and Co too low in energy beside many of their compounds, so one that has been made can seem unstable, most of all where that element is among its competing phases.", "r²SCAN can give a metal moments that are too large, or that the real one lacks, and can choose the wrong order."], "values": {"filled_shells": {"Cr 3d": {"electrons_per_atom": 5.1, "centre_eV": -2.83, "lower_mark_eV": -6.5, "upper_mark_eV": -0.5}, "Mn 3d": {"electrons_per_atom": 5.7, "centre_eV": -2.9, "lower_mark_eV": -5.8, "upper_mark_eV": -0.7}, "B 2p": {"electrons_per_atom": 2.6, "centre_eV": -5.32, "lower_mark_eV": -9.8, "upper_mark_eV": -2.7}}, "states_at_the_fermi_level_per_eV_per_atom": 0.48, "mean_states_per_eV_per_atom_in_ranges_from_the_fermi_level": {"−1.5 to 0 eV": 0.5, "−0.3 to 0 eV": 0.5, "0 to 0.3 eV": 0.45, "0 to 1.5 eV": 0.81}, "shares_at_the_fermi_level_percent": {"Cr 3d": 76, "Mn 3d": 15, "B 2p": 7, "the rest": 2}, "states_at_the_fermi_level_per_eV_per_atom_of_its_element": {"Cr 3d": 0.97, "Mn 3d": 0.6, "B 2p": 0.066}}, "structure": {"cell": {"a": 2.909, "b": 2.937, "c": 7.784}, "sites": [["Cr", "1a", 0, 0, 0], ["Cr", "1b", 0, 0.5, 0.4994], ["Cr", "1c", 0.5, 0, 0.2894], ["Mn", "1d", 0.5, 0.5, 0.7873], ["B", "1a", 0, 0, 0.7105], ["B", "1b", 0, 0.5, 0.208], ["B", "1c", 0.5, 0, 0.5784], ["B", "1d", 0.5, 0.5, 0.0772]], "relaxed_in": "r²SCAN", "starting_structure": "a guess, made by putting other elements into another crystal's structure, and relaxing or resizing it with learned potentials"}, "ground_state": {"method": "r²SCAN", "program": "our DFT code", "energy_above_hull_meV_per_atom": 14, "magnetic_order": "antiferromagnetic"}, "notes_on_the_results": {"notes": ["Within 1.5 eV of the Fermi level the density of states, per eV and atom and averaged over about 0.1 eV, is highest (1.33) at +1.20 eV. Within 1.5 eV of the Fermi level it is lowest (0.39) at −1.40 eV."]}, "run_times": {"this_property": ["Our DFT code, r²SCAN single point with density of states (16 atoms, 360 k-points, 2,376-point k-mesh for the density of states, spin-polarised): 5.3 min on 16 vCPUs (AMD EPYC)."]}}